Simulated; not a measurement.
{"material": "amorphous SiO₂/largely crystalline HfO₂ with an oxide layer of 50% Ga and 50% Ta", "family": "dipole layers between amorphous silica and largely crystalline hafnia", "design": {"dopant": "Ta", "codopant": "Ga", "share": 50}, "added_cations_1e14_per_cm2": {"Ga": 3.63, "Ta": 3.63}, "method": "Learned potentials made this structure. NEP89 quenched the two films, and PET-MAD relaxed them, and then, with every mass set to 25 u, melted the middle of the stack at 5000 K, held it at 3200 K for 4.5 ps, cooled it to 1400 K in 9 ps and then to 100 K, and relaxed it. r²SCAN at 500 eV (PAW, Γ point, dipole correction) then relaxed it for up to 12 steps, towards 0.12 eV/Å. Atoms tagged 0 stayed where the potentials put them, and those tagged 2 moved as one body. The undoped stacks' and crystalline oxides' values were calculated beforehand in the DFT code, with the same PAW files. A threshold shift is the vacuum step of a blank, which is the same stack with a layer of HfO₂, less this stack's.", "check_against_measurements": "This method missed its check: for six elements, differences between mean shifts were 0.32 V off, where 0.25 was allowed and predicting no change gives 0.44. That supports a large change's direction, and not its size. The other quantities are unchecked. No measured shift was compared for Ga.", "limits": "There is no silicon channel, gate metal or fixed charge, and the layer was put at the interface by hand. The potentials have no explicit long-range electrostatics. PET-MAD's energies favour large dipoles more than r²SCAN's do, so it probably exaggerates differences between layers. The slab's free faces can set its gap. The melt's height is fixed by an assumed volume for each oxide, which the added thickness mostly repeats.", "note": "This is one small glass. Its step scatters from glass to glass by 0.6 to 1.2 V, depending on the layer, so only the mean of many is a prediction. A state's shares are as the DFT code divides it among the atoms, and another division would give other shares.", "zero_of_the_shifts": "The blank only adds HfO₂ to HfO₂, which should shift nothing, yet its vacuum step lies 0.26 ± 0.05 V from that of the stack with no layer, for an unknown cause. So the zero of these shifts is unsure by about that much, and those from the blank were mostly more negative than the measured ones.", "threshold_shift_of_all_cells_V": {"mean": 0.022, "standard_error": 0.058, "cells": 127, "mean_from_the_stack_with_no_layer": 0.29}, "r2SCAN": {"vacuum_step_hafnia_less_silica_eV": -2.14, "slab_gap_eV": 3.748, "highest_filled_state_shares": {"Si": 0.02, "O": 0.96, "Hf": 0.0, "Ga": 0.01, "Ta": 0.01}, "lowest_empty_state_shares": {"Si": 0.01, "O": 0.34, "Hf": 0.05, "Ga": 0.02, "Ta": 0.58}, "threshold_shift_V": 0.539, "largest_force_left_eV_per_angstrom": 0.107, "dopants": {"Ga": {"effective_coordination_number": 3.86, "oxygen_bond_angstrom": 1.843, "share_of_its_oxygens_on_Si": 0.29, "share_of_its_oxygens_on_Hf": 0.5}, "Ta": {"effective_coordination_number": 4.99, "oxygen_bond_angstrom": 1.951, "share_of_its_oxygens_on_Si": 0.4, "share_of_its_oxygens_on_Hf": 0.4}}, "Si_O_Si_bridges": 42, "oxygens_on_one_Si": 12, "O_O_bonds": 0}, "structure_from_the_learned_potentials": {"cell_angstrom": [10.5, 10.5, 29.0], "elements": "Si Si Si Si O Si O O O O O O O O Si O Si O O O O Si Si O Si O Si Si O Si O Si O O Si O O Si Si O Si O O O Si O Si O O O O O O O O Si O O O Si O O O O O O Si O O O Si O O O O Hf Hf Hf O O Hf O Hf O Hf O O Hf O O Hf Hf O O Hf Hf O O Hf Hf O O O O Hf O O Hf O Hf O O Hf O O O O O O O Hf O O O O Hf Hf O O O O O Hf Hf O O O O O O O O Hf Hf O O O O O Ga O O O O O Ga O Ga O O O O Ta Ta Ta O Ga Ta", "tags": "101101010100101010011001100100000010100100011100110111110010110101011110122222222111122111122121111111221112212121212212111211212211122212122222111111111111111111111111", "positions_angstrom": [[5.128, 2.234, 13.64], [0.029, 0.477, 6.154], [4.301, 1.22, 10.869], [1.436, 0.904, 9.772], [0.359, 4.674, 5.514], [9.12, 1.639, 10.367], [9.82, 3.483, 7.536], [8.794, 1.606, 11.936], [0.684, 6.24, 7.724], [7.746, 10.329, 13.514], [0.181, 1.954, 5.502], [3.672, 9.9, 7.806], [9.92, 7.458, 10.1], [10.15, 7.222, 5.525], [4.436, 3.89, 9.441], [7.643, 7.976, 5.603], [10.281, 6.206, 9.096], [6.54, 6.491, 7.401], [8.519, 3.264, 5.234], [4.98, 0.015, 10.017], [2.301, 8.463, 12.833], [5.299, 6.483, 8.413], [2.772, 0.63, 7.204], [6.935, 3.436, 16.074], [8.912, 0.936, 13.418], [7.267, 3.893, 7.456], [9.726, 9.904, 8.674], [1.923, 4.979, 10.883], [4.418, 3.445, 7.905], [9.18, 8.419, 6.03], [9.658, 9.838, 5.354], [4.358, 3.107, 6.334], [4.987, 6.878, 5.322], [2.139, 1.494, 8.432], [0.294, 4.976, 13.131], [1.559, 10.446, 6.362], [4.825, 7.528, 12.189], [0.732, 6.16, 6.094], [6.57, 6.749, 5.813], [5.26, 8.019, 8.964], [3.713, 6.039, 5.985], [9.44, 8.628, 7.649], [3.912, 6.239, 7.589], [4.934, 2.616, 10.308], [4.256, 9.265, 9.244], [2.658, 6.331, 11.324], [8.556, 4.02, 8.411], [9.779, 0.637, 7.598], [4.722, 1.24, 12.441], [0.018, 6.415, 12.477], [2.232, 6.563, 5.592], [0.234, 1.854, 10.251], [5.331, 5.275, 9.522], [10.036, 8.851, 12.352], [8.422, 2.952, 9.657], [9.514, 7.476, 11.717], [7.074, 5.351, 5.163], [8.817, 5.601, 8.734], [7.268, 9.916, 16.517], [9.993, 3.36, 5.925], [0.595, 5.164, 10.004], [2.675, 0.981, 10.841], [3.708, 4.437, 5.637], [0.732, 9.95, 9.384], [3.584, 1.677, 6.246], [1.396, 4.197, 12.223], [7.146, 3.866, 5.831], [2.948, 4.12, 10.007], [3.202, 8.667, 10.334], [8.726, 0.129, 9.759], [3.302, 7.769, 11.712], [5.812, 2.971, 5.601], [9.61, 0.307, 18.209], [0.702, 6.653, 23.785], [7.706, 6.652, 23.778], [4.205, 0.034, 22.307], [5.954, 2.698, 23.407], [7.705, 0.036, 22.309], [5.955, 4.169, 22.015], [9.457, 6.697, 21.822], [9.454, 2.698, 23.414], [4.044, 10.442, 20.123], [7.73, 9.887, 18.377], [4.192, 2.548, 19.816], [0.094, 6.17, 16.336], [5.956, 6.696, 21.822], [9.455, 4.169, 22.023], [2.279, 6.698, 19.711], [3.91, 3.47, 16.833], [0.816, 8.065, 20.269], [9.606, 6.689, 19.731], [7.705, 5.284, 22.304], [7.701, 3.846, 23.835], [3.861, 5.763, 15.443], [0.705, 5.286, 22.31], [4.462, 9.598, 18.287], [6.2, 8.649, 19.045], [7.615, 5.916, 20.003], [5.449, 2.214, 16.856], [2.63, 1.413, 19.773], [0.989, 7.367, 17.896], [6.228, 6.161, 17.465], [2.451, 1.449, 21.825], [2.454, 9.422, 22.023], [9.588, 1.766, 19.64], [0.679, 0.279, 20.25], [1.65, 2.349, 16.085], [0.703, 0.036, 22.31], [5.956, 1.446, 21.824], [5.756, 6.709, 19.53], [2.451, 6.7, 21.826], [6.126, 3.502, 18.352], [4.205, 5.284, 22.306], [4.148, 5.631, 20.147], [4.206, 6.651, 23.78], [4.65, 8.27, 16.657], [9.454, 9.42, 22.018], [4.206, 3.843, 23.833], [2.148, 10.401, 18.128], [5.956, 9.418, 22.018], [6.222, 2.182, 19.892], [1.036, 2.57, 19.156], [8.064, 3.11, 19.825], [0.704, 1.403, 23.785], [9.411, 2.924, 17.723], [7.931, 4.294, 17.722], [2.454, 2.698, 23.41], [7.789, 0.513, 20.159], [7.703, 9.094, 23.835], [0.702, 9.096, 23.836], [1.499, 4.794, 17.011], [6.311, 3.298, 13.347], [0.495, 9.317, 18.745], [2.453, 7.948, 23.412], [4.205, 9.093, 23.834], [0.705, 3.846, 23.837], [9.375, 5.742, 17.994], [7.705, 1.403, 23.784], [9.06, 8.416, 18.855], [4.204, 1.401, 23.779], [2.455, 4.17, 22.021], [9.454, 1.449, 21.828], [5.955, 7.946, 23.407], [9.454, 7.947, 23.408], [7.948, 7.177, 11.976], [3.751, 7.883, 19.089], [8.895, 4.976, 15.779], [6.088, 8.265, 14.545], [5.619, 1.262, 14.89], [6.447, 7.215, 12.98], [6.562, 5.838, 14.381], [0.126, 7.759, 15.072], [6.065, 0.859, 18.347], [1.038, 5.047, 14.615], [0.698, 5.439, 20.17], [6.614, 10.043, 14.849], [10.354, 0.312, 13.85], [2.341, 0.637, 16.329], [3.792, 3.087, 14.189], [9.293, 4.362, 13.202], [1.913, 9.894, 15.162], [4.093, 0.655, 16.892], [5.435, 6.815, 15.835], [0.786, 9.079, 13.861], [2.842, 4.131, 15.496], [8.579, 2.192, 14.443], [0.698, 3.175, 17.453], [7.851, 3.954, 14.378]]}, "structure_after_r2SCAN": {"cell_angstrom": [10.5, 10.5, 29.0], "elements": "Si Si Si Si O Si O O O O O O O O Si O Si O O O O Si Si O Si O Si Si O Si O Si O O Si O O Si Si O Si O O O Si O Si O O O O O O O O Si O O O Si O O O O O O Si O O O Si O O O O Hf Hf Hf O O Hf O Hf O Hf O O Hf O O Hf Hf O O Hf Hf O O Hf Hf O O O O Hf O O Hf O Hf O O Hf O O O O O O O Hf O O O O Hf Hf O O O O O Hf Hf O O O O O O O O Hf Hf O O O O O Ga O O O O O Ga O Ga O O O O Ta Ta Ta O Ga Ta", "tags": "101101010100101010011001100100000010100100011100110111110010110101011110122222222111122111122121111111221112212121212212111211212211122212122222111111111111111111111111", "positions_angstrom": [[5.061, 2.302, 13.561], [0.029, 0.477, 6.154], [4.273, 1.215, 10.848], [1.421, 0.906, 9.762], [0.359, 4.674, 5.514], [9.107, 1.646, 10.341], [9.82, 3.483, 7.536], [8.76, 1.668, 11.9], [0.684, 6.24, 7.724], [7.65, 10.42, 13.434], [0.181, 1.954, 5.502], [3.672, 9.9, 7.806], [9.919, 7.502, 10.04], [10.15, 7.222, 5.525], [4.424, 3.894, 9.433], [7.643, 7.976, 5.603], [10.271, 6.22, 9.076], [6.54, 6.491, 7.401], [8.519, 3.264, 5.234], [4.959, -0.005, 10.028], [2.235, 8.496, 12.742], [5.299, 6.483, 8.413], [2.772, 0.63, 7.204], [6.819, 3.568, 15.951], [8.827, 1.012, 13.379], [7.267, 3.893, 7.456], [9.726, 9.904, 8.674], [1.898, 4.985, 10.847], [4.418, 3.445, 7.905], [9.18, 8.419, 6.03], [9.658, 9.838, 5.354], [4.358, 3.107, 6.334], [4.987, 6.878, 5.322], [2.139, 1.494, 8.432], [0.207, 5.038, 13.036], [1.559, 10.446, 6.362], [4.758, 7.58, 12.08], [0.732, 6.16, 6.094], [6.57, 6.749, 5.813], [5.262, 8.017, 8.971], [3.713, 6.039, 5.985], [9.44, 8.628, 7.649], [3.912, 6.239, 7.589], [4.906, 2.611, 10.295], [4.247, 9.258, 9.224], [2.609, 6.346, 11.283], [8.556, 4.02, 8.411], [9.779, 0.637, 7.598], [4.68, 1.24, 12.421], [-0.053, 6.496, 12.424], [2.232, 6.563, 5.592], [0.221, 1.859, 10.237], [5.327, 5.272, 9.523], [9.983, 8.952, 12.249], [8.406, 2.955, 9.643], [9.472, 7.559, 11.638], [7.074, 5.351, 5.163], [8.817, 5.601, 8.734], [7.097, 9.875, 16.382], [9.993, 3.36, 5.925], [0.557, 5.166, 9.993], [2.649, 0.974, 10.839], [3.708, 4.437, 5.637], [0.727, 9.954, 9.38], [3.584, 1.677, 6.246], [1.35, 4.239, 12.2], [7.146, 3.866, 5.831], [2.931, 4.124, 9.99], [3.129, 8.669, 10.244], [8.718, 0.128, 9.754], [3.23, 7.799, 11.632], [5.812, 2.971, 5.601], [9.487, 0.406, 18.011], [0.587, 6.721, 23.59], [7.59, 6.721, 23.583], [4.09, 0.102, 22.112], [5.839, 2.767, 23.213], [7.589, 0.104, 22.114], [5.839, 4.237, 21.82], [9.342, 6.766, 21.627], [9.338, 2.766, 23.219], [3.935, 10.505, 19.928], [7.628, 9.965, 18.209], [4.09, 2.602, 19.594], [0.01, 6.272, 16.195], [5.841, 6.765, 21.627], [9.34, 4.238, 21.828], [2.169, 6.763, 19.493], [3.792, 3.673, 16.728], [0.712, 8.145, 20.077], [9.491, 6.789, 19.561], [7.59, 5.352, 22.11], [7.585, 3.914, 23.64], [3.726, 5.887, 15.219], [0.59, 5.354, 22.115], [4.386, 9.669, 18.092], [6.1, 8.731, 18.88], [7.501, 5.99, 19.794], [5.311, 2.396, 16.751], [2.529, 1.478, 19.57], [0.933, 7.473, 17.715], [6.097, 6.278, 17.271], [2.336, 1.518, 21.63], [2.338, 9.49, 21.829], [9.487, 1.848, 19.449], [0.557, 0.352, 20.06], [1.556, 2.482, 15.923], [0.587, 0.104, 22.115], [5.841, 1.514, 21.63], [5.617, 6.785, 19.325], [2.336, 6.768, 21.632], [6.024, 3.654, 18.241], [4.089, 5.353, 22.111], [4.02, 5.698, 19.958], [4.091, 6.719, 23.585], [4.502, 8.377, 16.458], [9.338, 9.489, 21.824], [4.09, 3.912, 23.638], [2.01, 10.485, 17.928], [5.84, 9.486, 21.823], [6.136, 2.265, 19.72], [0.938, 2.644, 18.982], [7.968, 3.182, 19.684], [0.589, 1.472, 23.59], [9.313, 3.059, 17.575], [7.831, 4.428, 17.578], [2.339, 2.766, 23.215], [7.682, 0.581, 19.993], [7.588, 9.163, 23.64], [0.586, 9.164, 23.641], [1.423, 4.92, 16.908], [6.221, 3.372, 13.231], [0.378, 9.403, 18.558], [2.338, 8.017, 23.217], [4.09, 9.161, 23.639], [0.59, 3.914, 23.643], [9.294, 5.856, 17.827], [7.59, 1.472, 23.589], [8.966, 8.499, 18.661], [4.088, 1.47, 23.584], [2.339, 4.239, 21.826], [9.339, 1.517, 21.633], [5.84, 8.015, 23.213], [9.338, 8.015, 23.213], [7.904, 7.268, 11.874], [3.67, 7.949, 18.902], [8.778, 5.093, 15.634], [5.975, 8.357, 14.378], [5.545, 1.364, 14.837], [6.386, 7.296, 12.842], [6.475, 5.93, 14.237], [0.052, 7.894, 14.973], [6.022, 0.989, 18.145], [0.924, 5.137, 14.529], [0.582, 5.525, 19.978], [6.474, 10.131, 14.723], [10.262, 0.391, 13.827], [2.245, 0.77, 16.163], [3.721, 3.155, 14.091], [9.217, 4.408, 13.075], [1.923, 10.014, 14.974], [3.964, 0.833, 16.817], [5.307, 6.922, 15.636], [0.731, 9.176, 13.753], [2.74, 4.238, 15.338], [8.478, 2.276, 14.389], [0.598, 3.301, 17.296], [7.763, 4.036, 14.256]]}, "run_times": ["melt and quench of 2 cells with the learned potential PET-MAD, 64 runs (168 atoms): 1,980 to 5,431 s each on 4 vCPUs (AMD EPYC, Intel Xeon).", "r²SCAN relaxation, 128 runs (168 atoms): 87 to 1,129 s each on 16 vCPUs (AMD EPYC, Intel Xeon).", "HSE06 single point, 4 runs (168 atoms): 411 to 964 s each on 16 vCPUs (AMD EPYC, Intel Xeon)."]}